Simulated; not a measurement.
{"formula": "LaNbO3(TeO3)", "space_group": "P-1", "property": "relaxed structure and formation energy", "method": {"name": "r²SCAN", "program": "dft", "known_error": "On oxides and halides in our tests, it missed measured formation enthalpies by 0.07 eV per atom and volumes by 1% on average. Its competing phases and elements may have used any of our builds. Put on one zero, their energies agreed within 0.13 meV per atom in nine of ten, but about one magnetic run in fifty ended in another state."}, "notes": ["A learned potential took the relaxation's first steps, and DFT finished it. No distortion of lower symmetry was looked for, except any that an order of spins or orbitals brings, so the crystal may be unstable against one.", "The values with spin–orbit coupling rest on a further run, with no atom moved. All the others leave it out.", "The hull is built from a list of measured and predicted phases of these elements, in the same method. Most of those were relaxed by a learned potential and then loosely by DFT, which in a few left the potential's cell as it was.", "In our tests the cohesive energies of 22 transition metals missed by 0.4 eV per atom on average, and a compound carries its elements' errors in proportion.", "A label such as La1 counts that element's sites, in the structure's order.", "Our list of phases has no other structure of this formula, so none was compared.", "In a wide-gap oxide of Ti, V, Nb, Ta, Mo or W, the gap in r²SCAN is typically 0 to 15% below the measured edge of absorption, by our tests."], "structure": {"cell": {"a": 6.81, "b": 7.438, "c": 10.794, "alpha": 79.72, "beta": 76.99, "gamma": 89.75}, "sites": [["La", "2i", 0.1713, 0.2158, 0.1546], ["La", "2i", 0.2608, 0.3601, 0.495], ["Nb", "2i", 0.315, 0.0445, 0.8027], ["Nb", "2i", 0.3261, 0.5402, 0.8003], ["Te", "2i", 0.1696, 0.7012, 0.2003], ["Te", "2i", 0.236, 0.87, 0.4977], ["O", "2i", 0.0004, 0.101, 0.7874], ["O", "2i", 0.0072, 0.4804, 0.8195], ["O", "2i", 0.0319, 0.1787, 0.4043], ["O", "2i", 0.1058, 0.6269, 0.3837], ["O", "2i", 0.2131, 0.7848, 0.8179], ["O", "2i", 0.2493, 0.0663, 0.969], ["O", "2i", 0.3177, 0.4459, 0.9643], ["O", "2i", 0.3185, 0.0419, 0.5895], ["O", "2i", 0.3486, 0.6509, 0.5731], ["O", "2i", 0.3564, 0.3149, 0.7193], ["O", "2i", 0.3956, 0.3897, 0.2583], ["O", "2i", 0.4156, 1.0019, 0.2193]], "relaxed_in": "r²SCAN", "before_relaxation": {"source": "a measured one from the Crystallography Open Database", "space_group": "P-1", "cell": {"a": 6.784, "b": 7.447, "c": 10.752, "alpha": 79.65, "beta": 76.92, "gamma": 89.92}, "sites": [["La", "2i", 0.1687, 0.2154, 0.1565], ["La", "2i", 0.2598, 0.362, 0.4961], ["Nb", "2i", 0.3176, 0.0464, 0.8021], ["Nb", "2i", 0.3272, 0.5417, 0.8002], ["Te", "2i", 0.1701, 0.7018, 0.1992], ["Te", "2i", 0.2379, 0.8717, 0.4975], ["O", "2i", 0.0016, 0.1009, 0.7882], ["O", "2i", 0.0075, 0.4809, 0.8186], ["O", "2i", 0.033, 0.1758, 0.4052], ["O", "2i", 0.1094, 0.6315, 0.3821], ["O", "2i", 0.2123, 0.787, 0.821], ["O", "2i", 0.2556, 0.0664, 0.9694], ["O", "2i", 0.3177, 0.4459, 0.9648], ["O", "2i", 0.3203, 0.043, 0.5895], ["O", "2i", 0.3481, 0.6522, 0.5744], ["O", "2i", 0.3601, 0.3163, 0.7184], ["O", "2i", 0.3928, 0.3881, 0.2574], ["O", "2i", 0.4139, 0.999, 0.2213]]}}, "values": {"formation_energy_eV_per_atom": -2.652, "energy_above_hull_meV_per_atom": 0, "cohesive_energy_eV_per_atom": 5.95, "band_gap_eV": 3.87, "gap_is_direct": false, "least_direct_gap_eV": 3.92, "density_g_per_cm3": 5.78, "volume_Å3_per_atom": 14.55, "magnetic_order": "none", "formation_energy_with_spin_orbit_eV_per_atom": -2.646, "band_gap_with_spin_orbit_eV": 3.85, "least_direct_gap_with_spin_orbit_eV": 3.9, "dimensions_of_bonding": 3, "is_polar": false, "nearest_neighbours_Å": {"Nb–O": 1.77, "Te–O": 1.87, "La–O": 2.42}, "neighbours": {"La1 and La2": "8 O at 2.42 to 2.61 Å [more O from 3.49 Å]", "Nb1 and Nb2": "6 O at 1.77 to 2.41 Å [NbO₆ octahedron, uneven bonds, angles 75 to 101°]", "Te1 and Te2": "3 O at 1.87 to 1.92 Å [TeO₃ trigonal pyramid]", "O1, O2 and O8": "1 Te at 1.87 to 1.91 Å, 1 Nb at 2.17 to 2.30 Å and 1 La at 2.47 to 2.59 Å", "O3 and O4": "1 Te at 1.89 to 1.91 Å and 2 La at 2.49 to 2.61 Å", "O5 and O10": "2 Nb at 2.00 to 2.04 Å (130 to 138° apart) and 1 La at 2.57 to 2.61 Å", "O6, O7 and O12": "1 Nb at 1.77 to 1.83 Å and 1 La at 2.42 to 2.45 Å", "O9": "1 Te at 1.92 Å, 1 Nb at 2.41 Å and 2 La at 2.58 and 2.60 Å", "O11": "1 Nb at 1.90 Å and 2 La at 2.48 and 2.56 Å"}, "shortest_distances_of_other_pairs_Å": {"Nb–Nb": 3.68, "La–Nb": 3.71, "La–La": 3.91}, "lowest_mixture_of_other_formulas": [{"formula": "La2Te4O11", "space_group": "C2/c", "share_of_atoms": 0.472, "formation_energy_eV_per_atom": -1.98, "structure_is_from": "the Materials Project"}, {"formula": "LaNb3O9", "space_group": "P2_1/m", "share_of_atoms": 0.361, "formation_energy_eV_per_atom": -3.14, "structure_is_from": "Alexandria"}, {"formula": "LaNbO4", "space_group": "C2/c", "share_of_atoms": 0.167, "formation_energy_eV_per_atom": -3.424, "structure_is_from": "the Materials Project"}], "energy_above_that_mixture_meV_per_atom": -12}, "measured": ["Measured at an unlisted temperature: a = 6.784 Å, b = 7.447 Å, c = 10.752 Å, α = 79.65°, β = 76.92° and γ = 89.92° (Ok et al., Journal of Solid State Chemistry 175, 264, 2003; COD 1536251). The relaxed volume is 0.7% larger. In the measured cell, the relaxed fractional coordinates put every atom within 0.05 Å of its measured place.", "Measured: volume 14.45 Å³/atom (diffraction)."], "notes_on_the_results": {"notes": ["Through its 8 O, La1 shares edges with 1 La and 2 Nb, and corners with 4 Nb and 3 Te. Through its 8 O, La2 shares edges with 3 La and 3 Nb, and corners with 6 Te. Through its 6 O, Nb1 shares edges with 2 La, and corners with 2 La, 2 Nb (Nb–O–Nb 130 to 138°) and 2 Te. Through its 6 O, Nb2 shares edges with 3 La, and corners with 2 La, 2 Nb (Nb–O–Nb 130 to 138°) and 2 Te. Through its 3 O, Te1 shares corners with 4 La and 2 Nb. Through its 3 O, Te2 shares corners with 5 La and 2 Nb.", "The formation energy is relative to double hcp La, bcc Nb, trigonal Te and O₂ molecules.", "The relaxed crystal is itself among the listed phases, one from the Materials Project, and the Materials Project or the COD lists a sample in its space group.", "No moments survive from a start with parallel spins.", "The band gap is indirect, from the zone-boundary point k = (0.5, 0.5, 0.5) to a point near k = (0.27, 0.04, −0.22). The least direct gap lies at a point near k = (0.29, 0.04, −0.17). Here k is in the reciprocal axes of the conventional cell."]}, "run_times": {"relaxation_and_ground_state": ["The learned potential PET-MAD, first guess at the structure, which DFT may not use (36 atoms): 17 s on 4 vCPUs (Intel Xeon).", "r²SCAN single point, 3 runs (36 atoms): from 11 s (18 k-points) to 23 s (84 k-points) on 16 vCPUs (AMD EPYC), summing to 51 s.", "r²SCAN relaxation (36 atoms, 24 k-points, 8 steps): 17 s on 16 vCPUs (AMD EPYC).", "r²SCAN single point with band energies, 3 runs (36 atoms, 24 k-points): from 13 s (bands at 15 k-points) to 35 s (bands at 108 k-points) on 16 vCPUs (AMD EPYC), summing to 77 s.", "r²SCAN+SOC single point with band energies (36 atoms, 18 k-points, bands at 15 k-points): 49 s on 16 vCPUs (AMD EPYC).", "Together these used 53 vCPU-minutes."]}}